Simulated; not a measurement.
{"formula": "EuCu2Ga3", "space_group": "P6/mmm", "property": "optical response and colour of a metal", "method": {"name": "r²SCAN", "program": "dft", "known_error": "In our tests on 21 metals, its reflectance near 633 nm missed the measured one by 4 percentage points in the median, but by 19 to 28 in copper, TiN and AuAl₂, and in an earlier test by 38 in VN."}, "notes": ["The spectrum is that of independent particles, without local fields or spin–orbit coupling. The free electrons' damping isn't calculated, but taken as 0.1 eV. The transitions between bands are smeared by 0.1 eV, and their lifetimes, which would smooth peaks and dips, are left out.", "A reflectance is a flat surface's at normal incidence, and the colour is that of its mirror reflection in daylight. They and ε are means over polarisations. The film is free-standing and has that mean ε, and the sunlight is AM1.5G. The sphere is far smaller than the wavelength, and a value for a range is a mean over photon energy.", "r²SCAN puts the filled d bands of Cu too high, so any transitions from them begin too low, in a true metal by some tenths of an eV. These are the figures of the magnetic order that is given, and can change much with that order. The plasma energy and colour can be far off if the moments are false. r²SCAN misplaces the f levels of Eu, so the transitions from or to them are unreliable.", "The lowest plasmon is taken as the first energy at which ε₁ rises through zero with an ε₂ under 2, or under 5 if that zero is sharp. The strongest peak of energy loss can lie far higher. Over 8 eV ε₁ often grazes zero, so the plasmon can be many eV wide, and another zero could have counted. Its energy hasn't been tested against measurement.", "The remaining notes are on the crystal's structure and ground state.", "r²SCAN puts Eu's filled 4f levels too high, which narrows the gap of a compound of divalent Eu or closes it, and its volume can be 5% too small. It also binds trivalent Eu too weakly, by about 0.6 eV for each Eu atom beyond its usual error, in our test against measurement.", "r²SCAN can choose the wrong magnetic order in a metal."], "structure": {"cell": {"a": 5.37, "c": 4.061}, "sites": [["Eu", "1a", 0, 0, 0], ["Cu", "2c", "1/3", "2/3", 0], ["Ga", "3g", 0.5, 0, 0.5]], "relaxed_in": "r²SCAN", "starting_structure": "a calculated one from the Open Quantum Materials Database"}, "values": {"unscreened_plasma_energy_of_free_electrons_eV": 4.42, "least_unscreened_plasma_energy_over_polarisations_eV": 4.27, "polarisation_of_plasmon_and_onset": "none, as they are those of the mean ε", "lowest_plasmon_eV": 13.7, "interband_onset_eV": null, "reflectance_percent": {"450 nm": 55, "550 nm": 64, "633 nm": 67, "650 nm": 67}, "permittivity_at_633_nm": {"ε1": -12, "ε2": 27}, "interband_ε2": {"0.5 eV": 119, "0.75 eV": 43, "1 eV": 25, "1.25 eV": 25, "1.5 eV": 30, "2 eV": 25, "3 eV": 11, "5 eV": 8.4}, "plasmonic_quality_−ε1/ε2_at_633_nm": 0.43, "colour_CIELAB": {"L*": 84, "a*": 0, "b*": 8, "C*": 8}, "sunlight_absorbed_by_an_opaque_piece_percent": 36, "daylight_through_a_10_nm_film_percent": 21, "width_of_hyperbolic_range_eV": 0.0, "absorption_of_a_small_sphere_in_water_um2_per_um3": {"400 to 700 nm": 16, "700 to 1350 nm": 4.7}, "mean_interband_ε2_from_800_to_2500_nm": 41}, "ground_state": {"method": "r²SCAN", "program": "dft", "energy_above_hull_meV_per_atom": 20, "magnetic_order": "antiferromagnetic"}, "notes_on_the_results": {"notes": ["The free electrons' plasma energy is 4.42 eV (4.5 across c and 4.3 along c). The mean ε₁ first rises through zero at 1.27 eV, but with an ε₂ of 26 that is too damped to count as a plasmon. The lowest zero that is sharp, or has little loss, is the plasmon at 13.70 eV.", "Up to 8 eV, the mean ε₂ of the transitions between bands has a local peak of 35 at 1.7 eV. It is already over 1 at 0.3 eV, the lowest energy that is looked at, so no onset is given. A clear window, in which it stays under 1 just above the plasmon, is looked for only where the plasmon lies under 5 eV.", "At 633 nm, depending on the polarisation, it reflects 69% across c and 63% along c, a contrast of 7 points by the unrounded values.", "The absorption of a small sphere of it in water has no strong, clear peak between 0.5 and 5 eV, but rises to 63 μm² per μm³ by 5 eV. The sphere's plasmon needs ε₁ near −3.5 and a small ε₂.", "From 2.95 eV to 3.64 eV, ε₁ is negative for one polarisation and positive for another, and that is the widest of several such stretches. But to count as hyperbolic it has to be larger in size than ε₂ in both, and no such range is 0.05 eV wide. Within that stretch it comes nearest at 3.08 eV, where ε is −5.3 + 13i across c and 3.4 + 10i along c."]}, "run_times": {"this_property": ["r²SCAN single point with independent-particle optics (12 atoms, 486 k-points, 183 bands, k·p interpolation between the k-points, spin-polarised): 80 s on 16 vCPUs (Intel Xeon)."]}}